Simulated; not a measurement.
{"formula": "V2Ni3", "space_group": "Cmcm", "property": "orbital make-up of the electronic states", "method": {"name": "r²SCAN, with Löwdin's projections of the states", "program": "our DFT code", "known_error": "In our tests on 61 crystals, our DFT code and VASP agreed within 0.05 eV on a centre and 1 point on a share nine times in ten, but another choice of orbitals often changes a share by 10 to 60% of itself, and typically moves a centre by 0.1 eV, or by 0.3 for an early metal's d and 0.7 for a metal's p."}, "notes": ["Our DFT code projects the states on free atoms' orbitals, made orthogonal by Löwdin's method, and our own script averages over energy, so counts and shares are approximate.", "A shell's centre is the mean energy of the middle 80% of its filled states, over all its element's atoms, and its marks are the means around their 10% and 90% points. Its count includes its share of the bonds, so a formally empty shell has one too.", "Energies are from the Fermi level, and states are counted down to −12 eV, or −17 for V 3d. A shell may have gaps between its marks, so its centre is a mean and needn't be a level. Weight in a distant band can pull a mark far out, and the centre too.", "Densities of states are of both spins, and are converged to about 5%, except beside narrow peaks and in dips. Those at the Fermi level are averaged over about 0.1 eV, so beside a steep edge they take in its tail.", "The rest of the states lies in shells that aren't named, such as most elements' outer s, or in no orbital, as between the atoms. Most metals' empty p shells aren't projected on, so their neighbours' counts and shares take in part of that weight.", "The remaining notes are on the crystal's structure and ground state.", "r²SCAN can give a metal moments that are too large, or that the real one lacks, and can choose the wrong order."], "structure": {"cell": {"a": 12.737, "b": 4.383, "c": 4.118}, "sites": [["V", "8g", 0.1045, 0.1947, 0.25], ["Ni", "4c", 0, 0.6724, 0.25], ["Ni", "8g", 0.2019, 0.6728, 0.25]], "relaxed_in": "r²SCAN", "starting_structure": "a calculated one from the Open Quantum Materials Database"}, "values": {"filled_shells": {"V 3d": {"electrons_per_atom": 4.0, "centre_eV": -2.18, "lower_mark_eV": -4.4, "upper_mark_eV": -0.4}, "Ni 3d": {"electrons_per_atom": 8.8, "centre_eV": -2.39, "lower_mark_eV": -4.0, "upper_mark_eV": -0.9}}, "states_at_the_fermi_level_per_eV_per_atom": 0.7, "mean_states_per_eV_per_atom_in_ranges_from_the_fermi_level": {"−1.5 to 0 eV": 1.31, "−0.3 to 0 eV": 0.82, "0 to 0.3 eV": 0.68, "0 to 1.5 eV": 1.06}, "shares_at_the_fermi_level_percent": {"V 3d": 44, "Ni 3d": 43, "the rest": 13}, "states_at_the_fermi_level_per_eV_per_atom_of_its_element": {"V 3d": 0.78, "Ni 3d": 0.51}}, "ground_state": {"method": "r²SCAN", "program": "our DFT code", "energy_above_hull_meV_per_atom": 27, "magnetic_order": "antiferromagnetic"}, "notes_on_the_results": {"notes": ["Within 1.5 eV of the Fermi level the density of states, per eV and atom and averaged over about 0.1 eV, is highest (1.94) at the lower end of that range. Within 1.5 eV of the Fermi level it is lowest (0.65) at +0.25 eV."]}, "run_times": {"this_property": ["Our DFT code, r²SCAN single point with density of states (20 atoms, 216 k-points, 1,440-point k-mesh for the density of states, spin-polarised): 3.0 min on 16 vCPUs (AMD EPYC)."]}}